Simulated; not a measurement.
{"formula": "Sr2La2CuTi3O12", "space_group": "P4/mmm", "property": "refractive index and optical absorption", "method": {"name": "r²SCAN by independent particles, moved to HSE06's gap, without excitons, local fields, phonons or spin–orbit coupling", "program": "dft", "known_error": "We have no test on magnets, and in our tests on 54 other crystals with direct gaps over 1.2 eV, it missed the refractive index measured below the gap by 3% on average."}, "notes": ["The onsets share the error of HSE06's gap. In our tests on nine magnetic oxides of copper, HSE06's gap was always wider than the measured one, by 1.4 eV on average.", "The remaining notes are on the crystal's structure and ground state.", "r²SCAN can choose the wrong magnetic order, or give one to a crystal that really has none."], "caution": "Some of these results are doubtful; see the notes after them.", "structure": {"cell": {"a": 3.851, "c": 17.046}, "sites": [["Sr", "2g", 0, 0, 0.0994], ["La", "2g", 0, 0, 0.3737], ["Cu", "1c", 0.5, 0.5, 0], ["Ti", "1d", 0.5, 0.5, 0.5], ["Ti", "2h", 0.5, 0.5, 0.2527], ["O", "2e", 0, 0.5, 0.5], ["O", "2f", 0, 0.5, 0], ["O", "2h", 0.5, 0.5, 0.15], ["O", "2h", 0.5, 0.5, 0.3871], ["O", "4i", 0, 0.5, 0.2764]], "relaxed_in": "r²SCAN", "starting_structure": "a calculated one from the Open Quantum Materials Database"}, "values": {"refractive_index_at_long_wavelengths": 2.23, "electronic_permittivity": 4.96, "refractive_index_at_589_nm": 2.41, "refractive_index_at_589_nm_by_polarisation": {"across c": 2.5, "along c": 2.22}, "birefringence_at_long_wavelengths": 0.099, "birefringence_at_589_nm": 0.285, "abbe_number": null, "onset_of_direct_absorption_at_1_per_μm_eV": 2.54, "onset_above_band_gap_eV": 1.11, "onset_of_direct_absorption_at_10_per_μm_eV": 2.57, "direct_absorption_at_589_nm_per_μm": 0, "efficiency_of_an_ideal_solar_cell_0.5_μm_thick_by_direct_absorption_percent": 5.7}, "ground_state": {"method": "r²SCAN", "program": "dft", "energy_above_hull_meV_per_atom": 37, "magnetic_order": "antiferromagnetic"}, "notes_on_the_results": {"notes": ["Every transition is moved up by 1.18 eV, which makes the least direct gap 2.20 eV, as in HSE06. The band gap in HSE06 is 1.42 eV, and without phonons nothing is absorbed between the two.", "The transition across r²SCAN's least direct gap is forbidden or nearly so: its Kane energy 2|p|²/m is under 0.01 eV. The first transition at that point whose mean Kane energy is 1 eV or more lies 2.34 eV higher.", "Direct absorption that is under 1 per μm, but can still matter in a thick piece, begins at the least direct gap of 2.20 eV.", "Some polarisation reaches 1 per μm at 2.54 eV, and at 4.16 eV all of them do, a spread of 1.62 eV. By axis, it is first reached at 2.54 eV across c and 4.16 eV along c.", "Up to 9 eV, the mean ε₂, smoothed by 0.1 eV, has peaks of 4.1 at 2.7 eV, 0.65 at 3.7 eV, 6.4 at 6.5 eV and 5.0 at 8.1 eV.", "The mean index rises by 0.8987 from 656 to 486 nm, for an Abbe number of 1.6, which doesn't count, since the crystal absorbs at or near those wavelengths.", "Sunlight (AM1.5G) offers 31.9 mA/cm² above the band gap of 1.42 eV, of which a film 500 nm thick on a mirror, with no reflection at its front, absorbs 5.8 by direct transitions. With only the radiative loss of a perfect absorber with that gap, a film's efficiency would be 5.7%. With so indirect a gap a real film also absorbs with a phonon's help, as silicon does, and could be far more efficient. That is as uncertain as the absorption near the edge.", "The shift exceeds the gap that it corrects, so the strength of the absorption near the edge is uncertain. Where that absorption is strong, the index is uncertain too, even at long wavelengths. In a magnet one shift for all transitions is crude, and those within an ion's own shell, which colour many such crystals, are missing. r²SCAN misplaces the f levels of La, so the transitions from or to them are unreliable.", "The remaining notes are on the crystal's structure and ground state.", "Without a U, the gap in r²SCAN of a compound with moments on an open d shell can be several times too narrow."]}, "run_times": {"this_property": ["HSE06 single point with band energies (40 atoms, 25 k-points, bands at 4 k-points, spin-polarised): 2.0 min on 32 vCPUs (Intel Xeon).", "r²SCAN single point with independent-particle optics (40 atoms, 200 k-points, 379 bands, k·p interpolation between the k-points, spin-polarised): 7.0 min on 16 vCPUs (Intel Xeon).", "r²SCAN single point with independent-particle optics (40 atoms, 200 k-points, 1 k-point for the optics, 148 empty bands, spin-polarised): 84 s on 16 vCPUs (Intel Xeon).", "Together these used 3.3 vCPU-hours."]}}